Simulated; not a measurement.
{"series": "RuCl2(CO)3* + Al* → RuCl(CO)3* + AlCl*, on the clean faces of conductors", "what_changes": "the face", "about": "These values are gathered from the members' own records, and the series may have further members that aren't given here. A pair of members is compared in the methods that have both. The methods disagree on it if two put it in opposite orders, each by more than any stated margin, and it's otherwise too close to tell if one is within that margin. Signs are counted likewise. A percentage is null where the mean size is within the margin. Agreement between methods doesn't show that they're right.", "quantities": [{"quantity": "the reaction's energy, in eV", "methods_and_checks": ["Plane-wave PAW DFT. rev-vdW-DF2 made the structures and vibrations, from starts that learned potentials proposed, and r²SCAN+rVV10, optB88-vdW and RPBE are single points on those structures. optB88-vdW is close kin to rev-vdW-DF2, so their agreement shows little, and RPBE has no dispersion, so it binds large fragments too weakly. A star marks what is adsorbed. Each fragment is alone in its cell on a clean face, where a film that grows is crowded and rough. Energies are electronic, with no zero-point energy unless they say so. Against 9 binding energies of H, O and small molecules on Ru, Rh and Ir, derived from measurements, the mean absolute error was 0.33 eV (29% of the mean size) in rev-vdW-DF2, 0.49 (43%) in r²SCAN+rVV10, 0.33 (29%) in optB88-vdW and 0.29 (25%) in RPBE. In rev-vdW-DF2, all of them were too strong. RPBE's error is mostly that of NH₃ and two alkanes, which it binds too weakly or not at all. In rev-vdW-DF2, 7 differences between them of over 0.2 eV (0.61 on average) were 25% off, and 100% had the right sign. So rev-vdW-DF2 missed our pass mark (0.2 eV and 25%, with differences under 50% off and 85% right in sign). Trends between faces are barely tested. No measured case had a halogen, a precursor or a large ligand, or was on Mo or a compound. In all 26 whole reactions that were checked against tabulated enthalpies (of metal halides, carbonyls and RuO₄), all four methods put the way from the gaseous precursor to the film too far uphill, by a mean 1.6 to 1.9 eV a molecule (47% to 57% of the mean size). Their spread doesn't show this error, and how it's shared among the steps is unknown."], "members": [{"member": "Ru(0001)", "note": "RuCl(CO)3* has a ligand that touches its Ru only by another atom than the usual C, which is 2.65 Å away.", "rev-vdW-DF2": -0.99, "r²SCAN+rVV10": -1.11, "optB88-vdW": -0.98, "RPBE": -1.23}, {"member": "RuAl(100)", "rev-vdW-DF2": -0.67, "r²SCAN+rVV10": -0.63, "optB88-vdW": -0.55, "RPBE": -0.3}, {"member": "RuAl(110)", "rev-vdW-DF2": -1.09, "r²SCAN+rVV10": -1.22, "optB88-vdW": -1.07, "RPBE": -1.23}], "agreement": {"margin": 0.05, "all methods but RPBE": {"on_each_member's_sign": {"agree": 3, "disagree": 0}, "on_each_pair's_order": {"agree": 3, "disagree": 0}}, "all methods": {"on_each_member's_sign": {"agree": 3, "disagree": 0}, "on_each_pair's_order": {"agree": 2, "disagree": 0, "too_close_to_tell": 1}}, "r²SCAN+rVV10 against rev-vdW-DF2": {"on_each_member's_sign": {"agree": 3, "disagree": 0}, "on_each_pair's_order": {"agree": 3, "disagree": 0}, "mean_difference": -0.07, "mean_absolute_difference_as_percent_of_the_mean_size": 10.5, "mean_absolute_difference_in_changes_between_members_as_percent_of_their_mean_size": 40.5}, "optB88-vdW against rev-vdW-DF2": {"on_each_member's_sign": {"agree": 3, "disagree": 0}, "on_each_pair's_order": {"agree": 3, "disagree": 0}, "mean_difference": 0.05, "mean_absolute_difference_as_percent_of_the_mean_size": 5.5, "mean_absolute_difference_in_changes_between_members_as_percent_of_their_mean_size": 26.2}, "RPBE against rev-vdW-DF2": {"on_each_member's_sign": {"agree": 3, "disagree": 0}, "on_each_pair's_order": {"agree": 2, "disagree": 0, "too_close_to_tell": 1}, "mean_difference": -0.00333, "mean_absolute_difference_as_percent_of_the_mean_size": 27.3, "mean_absolute_difference_in_changes_between_members_as_percent_of_their_mean_size": 145.2}}}, {"quantity": "the barrier, as the rise from the reactants to the highest of them, the top and the products, in eV", "methods_and_checks": ["Plane-wave PAW DFT. rev-vdW-DF2 made the structures and vibrations, from starts that learned potentials proposed, and r²SCAN+rVV10, optB88-vdW and RPBE are single points on those structures. optB88-vdW is close kin to rev-vdW-DF2, so their agreement shows little, and RPBE has no dispersion, so it binds large fragments too weakly. A star marks what is adsorbed. Each fragment is alone in its cell on a clean face, where a film that grows is crowded and rough. Energies are electronic, with no zero-point energy unless they say so. Against 15 barriers of small molecules on Ru, Rh, Ir and NiAl, derived from measurements (three are those of functionals that match molecular beams, one of them RPBE), the mean absolute error was 0.41 eV (46% of the mean size) in rev-vdW-DF2, 0.50 (55%) in r²SCAN+rVV10, 0.35 (39%) in optB88-vdW and 0.16 (18%) in RPBE. On average rev-vdW-DF2 put the 7 from the gas 0.56 eV (77%) too low, the 5 splittings on the surface 0.29 eV (31%) too low and the 3 recombinations 0.28 eV (22%) too high. In rev-vdW-DF2, 29 differences between them of over 0.2 eV (0.87 on average) were 58% off, and 86% had the right sign. So rev-vdW-DF2 missed our pass mark (0.2 eV and 25%, with differences under 50% off and 85% right in sign). RPBE met it. Trends between faces are barely tested. No measured case had a halogen, a precursor or a large ligand, or was on Mo or a silicide. In all 26 whole reactions that were checked against tabulated enthalpies (of metal halides, carbonyls and RuO₄), all four methods put the way from the gaseous precursor to the film too far uphill, by a mean 1.6 to 1.9 eV a molecule (47% to 57% of the mean size). Their spread doesn't show this error, and how it's shared among the steps is unknown."], "members": [{"member": "Ru(0001)", "note": "RuCl(CO)3* has a ligand that touches its Ru only by another atom than the usual C, which is 2.65 Å away.", "rev-vdW-DF2": 0.27, "r²SCAN+rVV10": 0.33, "optB88-vdW": 0.27, "RPBE": 0.24}, {"member": "RuAl(100)", "note": "The minimum just before the top, with the reactants side by side, lies 0.11 eV below them apart, so the barrier from there is that much higher.", "rev-vdW-DF2": 0.0, "r²SCAN+rVV10": 0.0, "optB88-vdW": 0.0, "RPBE": 0.26}, {"member": "RuAl(110)", "rev-vdW-DF2": 0.44, "r²SCAN+rVV10": 0.59, "optB88-vdW": 0.38, "RPBE": 0.41}], "agreement": {"margin": 0.05, "all methods but RPBE": {"on_each_member's_sign": {"agree": 2, "disagree": 0, "too_close_to_tell": 1}, "on_each_pair's_order": {"agree": 3, "disagree": 0}}, "all methods": {"on_each_member's_sign": {"agree": 2, "disagree": 0, "too_close_to_tell": 1}, "on_each_pair's_order": {"agree": 2, "disagree": 0, "too_close_to_tell": 1}}, "r²SCAN+rVV10 against rev-vdW-DF2": {"on_each_member's_sign": {"agree": 2, "disagree": 0, "too_close_to_tell": 1}, "on_each_pair's_order": {"agree": 3, "disagree": 0}, "mean_difference": 0.07, "mean_absolute_difference_as_percent_of_the_mean_size": 29.6, "mean_absolute_difference_in_changes_between_members_as_percent_of_their_mean_size": 34.1}, "optB88-vdW against rev-vdW-DF2": {"on_each_member's_sign": {"agree": 2, "disagree": 0, "too_close_to_tell": 1}, "on_each_pair's_order": {"agree": 3, "disagree": 0}, "mean_difference": -0.02, "mean_absolute_difference_as_percent_of_the_mean_size": 8.5, "mean_absolute_difference_in_changes_between_members_as_percent_of_their_mean_size": 13.6}, "RPBE against rev-vdW-DF2": {"on_each_member's_sign": {"agree": 2, "disagree": 0, "too_close_to_tell": 1}, "on_each_pair's_order": {"agree": 2, "disagree": 0, "too_close_to_tell": 1}, "mean_difference": 0.0667, "mean_absolute_difference_as_percent_of_the_mean_size": 45.1, "mean_absolute_difference_in_changes_between_members_as_percent_of_their_mean_size": 65.9}}}]}